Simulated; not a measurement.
{"formula": "Sr2Ag3InSn4", "space_group": "P-4m2", "property": "Mössbauer parameters", "of": {"nucleus": "119Sn"}, "method": {"name": "r²SCAN", "program": "dft", "known_error": "In our tests its isomer shifts missed 27 measured ones by 0.12 mm/s on average, and its splittings were typically a quarter off, and too large for tin(II)."}, "notes": ["The parameters are for atoms at rest. Velocities are for the γ ray of 23.87 keV. The splitting has the sign of eQVzz, for the excited level's tabulated quadrupole moment Q of −132 mb (Stone, IAEA, INDC(NDS)-0833, 2021). A site's number counts its element's sites in the structure's order.", "The isomer shift is against CaSnO₃ or SnO₂, from the density at the nucleus by a straight line that is fitted to the measured shifts of 27 sites. How well it ranks similar crystals hasn't been tested.", "Spin–orbit coupling is left out, which can move the gradients at and beside In and Sn. In our tests it moved some heavy elements' by next to nothing, and Bi's in Bi₂Se₃ by over half.", "Where the asymmetry is near 1, the signs and Vzz's axis say little."], "structure": {"cell": {"a": 4.6, "c": 12.361}, "sites": [["Sr", "2g", 0, 0.5, 0.2548], ["Ag", "1a", 0, 0, 0], ["Ag", "2g", 0, 0.5, 0.6386], ["In", "1b", 0.5, 0.5, 0], ["Sn", "1c", 0.5, 0.5, 0.5], ["Sn", "1d", 0, 0, 0.5], ["Sn", "2g", 0, 0.5, 0.8573]], "relaxed_in": "r²SCAN", "starting_structure": "a calculated one from the Alexandria database"}, "values": {"sites": {"Sn1": {"isomer_shift_mm_per_s": 2.2, "quadrupole_splitting_mm_per_s": 1.39, "Vzz_1e21_V_per_m2": -16.8, "asymmetry": 0, "Vzz_axis": "along c"}, "Sn2": {"isomer_shift_mm_per_s": 2.19, "quadrupole_splitting_mm_per_s": 1.45, "Vzz_1e21_V_per_m2": -17.5, "asymmetry": 0, "Vzz_axis": "along c"}, "Sn3": {"isomer_shift_mm_per_s": 1.88, "quadrupole_splitting_mm_per_s": -0.55, "Vzz_1e21_V_per_m2": 5.8, "asymmetry": 0.96, "Vzz_axis": "at right angles to c"}}, "mean_isomer_shift_mm_per_s": 2.04}, "ground_state": {"method": "r²SCAN", "program": "dft", "energy_above_hull_meV_per_atom": 0, "magnetic_order": "none"}, "notes_on_the_results": {"notes": ["By Löwdin's projections, Sn1's valence shell holds 1.52 s and 2.88 p electrons, of which the p orbital along the axis of Vzz holds 1.17 electrons, and the two across it 0.85 each on average; Sn2's valence shell holds 1.52 s and 2.89 p electrons, of which the p orbital along the axis of Vzz holds 1.18 electrons, and the two across it 0.86 each on average; Sn3's valence shell holds 1.34 s and 3.14 p electrons, of which the p orbital along the axis of Vzz holds 0.94 electrons, and the two across it 1.10 each on average. These counts move charge from anions to cations, so they compare only between sites with like neighbours, and to about 0.03 electron. In our tests such counts followed large changes of a gradient, but not always those of about 10%. In a few test crystals an s electron was worth about +3.6 mm/s of shift, and a p electron −0.4."]}, "run_times": {"this_property": ["r²SCAN single point with electric field gradients, 2 runs (10 atoms): 17 s (726 k-points) and 30 s (1,568 k-points) on 16 vCPUs (AMD EPYC).", "r²SCAN single point (10 atoms, 324 k-points): 43 s on 4 vCPUs (AMD EPYC).", "Together these used 15 vCPU-minutes."]}}